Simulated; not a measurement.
{"formula": "Bi2O2Te", "space_group": "I4/mmm", "property": "point defect", "of": {"defect": "Te vacancy"}, "method": {"name": "r²SCAN supercell at one k-point, searched from several starting structures in PBEsol, corrected for its size, and set against HSE06's band edges, with the energies of the states that are stable or nearly so from a larger supercell of 120 atoms", "program": "VASP 6.6.1, with our DFT code for the band edges and the permittivity, and pydefect 0.10.1 for the correction", "known_error": "Seven anion vacancies' levels were 0.6 eV from measured ones on average; formation energies were 0.5 eV off for Schottky and Frenkel pairs, nearly all in halides, and a like calculation of neutral oxygen vacancies was 0.8 eV off; those tests had no larger supercell."}, "notes": ["The remaining notes are on the crystal's structure and ground state.", "Without spin–orbit coupling, the gap in r²SCAN of a compound of Pb, Bi or Po can be far wider than the real one, as it is in PbTe and Bi₂Te₃.", "With spin–orbit coupling a gap in r²SCAN is usually too narrow, so it needn't be nearer the real one than the gap without."], "caution": "Some of these results are doubtful; see the notes after them.", "structure": {"cell": {"a": 3.989, "c": 12.79}, "sites": [["Bi", "4e", 0, 0, 0.3458], ["O", "4d", 0, 0.5, 0.25], ["Te", "2a", 0, 0, 0]], "relaxed_in": "r²SCAN", "starting_structure": "a calculated one from the Materials Project"}, "values": {"host_band_gap_eV": 0.3, "stable_charges": [2, 1, 0], "further_charges_may_be_stable": true, "transition_levels": [{"charges": "+2/+1", "above_valence_band_eV": 0.29, "below_conduction_band_eV": 0.0, "kind": "shallow donor"}, {"charges": "+1/0", "above_valence_band_eV": 0.3, "below_conduction_band_eV": 0.0, "kind": "shallow donor"}], "formation_energy_with_fermi_level_at_valence_band_top_eV": {"+2": -0.07, "+1": 0.23, "0": 0.52}, "formation_energy_with_fermi_level_in_mid_gap_eV": 0.23, "growth_for_these_energies": {"favours_the_defect": "most", "chemical_potentials_from_elements_at_0_K_eV": {"Te": -0.49}, "in_equilibrium_with": ["elemental Bi", "solid Bi₂O₃ from the Materials Project"]}, "opposite_growth": {"chemical_potentials_from_elements_at_0_K_eV": {"Te": -0.09}, "in_equilibrium_with": ["solid Bi₂Te₃ from the Materials Project", "solid Bi₂O₂(TeO₃) from the Materials Project"], "adds_to_formation_energy_eV": 0.39}}, "ground_state": {"method": "r²SCAN", "program": "our DFT code", "energy_above_hull_meV_per_atom": 0, "magnetic_order": "none"}, "notes_on_the_results": {"notes": ["Charges from +2 to 0 were calculated, in a supercell of 60 atoms whose images lie 11.3 Å apart. There, at one mean-value k-point, away from Γ, VASP relaxed five defect structures with PBEsol, and then, with r²SCAN, the best at each charge that the defect held. A relaxation stops, often at its first step in the second functional, once it is predicted to gain under 4 meV more in the first or 8 meV in the second, and that gain is counted. One that runs out of steps may have up to 50 meV left. The size correction (after Kumagai and Oba) uses a static permittivity taken as 150 to over 200 by axis. In our DFT code's perturbation theory with r²SCAN a polar vibration is too near zero in frequency to fix the permittivity, and that vibration is taken as real and very soft.", "Aligned by the mean electrostatic potential, HSE06's valence-band top lies 0.18 eV below r²SCAN's, and its conduction-band bottom 0.01 eV above r²SCAN's, whose gap is 0.12 eV with the supercell's settings. Spin–orbit coupling is left out, and may narrow that gap by up to about 1 eV. Unless it is said below, a deep level stays put while those edges move, so its depth changes by that edge's shift.", "With r²SCAN, VASP also relaxed the states that are stable or nearly so in a larger supercell, of 120 atoms whose images lie 14.4 Å apart, and corrected them likewise. That changed their energies by +0.09 eV at +2. The results include those changes, while the structures and any other state's energy are the first cell's. Counting from the valence-band top, the first cell alone gave (+2/+1) shallow, under 0.01 eV from the conduction-band bottom by a hydrogen-like model; (+1/0) shallow, under 0.01 eV from the conduction-band bottom by a hydrogen-like model.", "The level (+2/+1) is shallow: no deeper state of its electron was found by a search that began in PBEsol, and a hydrogen-like model with a calculated band mass of 0.18 free-electron masses binds it by under 0.01 eV. The level (+1/0) is shallow: no deeper state of its electron was found by a search that began in PBEsol, and a hydrogen-like model with a calculated band mass of 0.18 free-electron masses binds it by under 0.01 eV.", "At a charge of +2, its 8 nearest Bi (at first 3.44 Å away) move about 0.1 Å outwards, its 8 nearest O (at first 3.77 Å away) move by under 0.05 Å on average, and its 4 nearest Te (at first 3.99 Å away) move about 0.25 Å inwards.", "No run was made at a negative charge, since the search stops where PBEsol shows no level of the defect's own for more electrons, so such a state isn't ruled out.", "O₂ is taken as no richer than at 1000 K and 1 bar, and all else is at 0 K. With the Fermi level less than 0.03 eV above the valence-band top its energy is below zero, so it would form until it had pushed the Fermi level back.", "With so narrow a gap in r²SCAN the bands are far from parabolic, so the band mass is rough, and so is a shallow level's depth."]}, "run_times": {"this_property": ["Our DFT code, r²SCAN single point, 2 runs (5 atoms): 4 s (100 k-points) and 6 s (400 k-points) on 4 vCPUs (AMD EPYC).", "Our DFT code, HSE06 single point with band energies (5 atoms, 147 k-points, bands at 5 k-points): 6.8 min on 16 vCPUs (AMD EPYC).", "Our DFT code, r²SCAN single point with band energies (5 atoms, 243 k-points, bands at 4 k-points): 5 s on 4 vCPUs (AMD EPYC).", "Our DFT code, r²SCAN DFPT Γ-point phonons, permittivity and Born charges with their ground state (5 atoms, 243 k-points, 1,125-point k-mesh for the density and further k-points of its own for the field's response): 35 s on 16 vCPUs (AMD EPYC).", "Our DFT code, r²SCAN DFPT Γ-point phonons with their ground state (5 atoms, 972 k-points): 31 s on 16 vCPUs (AMD EPYC).", "pydefect, finite-size charge corrections, 5 runs: 2 to 4 s each on 4 vCPUs (AMD EPYC), summing to 14 s.", "Its runs, timed or not, include those on the perfect crystal, and any on an element, but not those behind its hull of competing phases."]}}